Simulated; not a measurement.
{"formula": "InVMo2O8", "space_group": "P-3m1", "property": "relaxed structure and formation energy", "method": {"name": "r²SCAN+U (U = 1 eV on V and 2.7 eV on Mo)", "program": "dft", "known_error": "On oxides and halides with a U in our tests, it missed measured formation enthalpies by 0.03 eV per atom and volumes by 1% on average. Its competing phases and elements may have used any of our builds. Put on one zero, their energies agreed within 0.13 meV per atom in nine of ten, but about one magnetic run in fifty ended in another state."}, "notes": ["The hull is built from a list of measured and predicted phases of these elements, in the same method. Most of those were relaxed by a learned potential and then loosely by DFT, which in a few left the potential's cell as it was.", "The energies of the metals with a U, and of O₂, F₂ and Cl₂, each have a shift that is fitted to measured formation enthalpies.", "A label such as O1 counts that element's sites, in the structure's order.", "The formation energy is relative to tetragonal In, V's fitted energy, Mo's fitted energy and O₂'s fitted energy.", "Our list of phases has no other structure of this formula, so none was compared.", "Its gap is called direct or indirect in the zone of the magnetic cell, which is twice as large as the crystal's primitive cell and folds its bands.", "In our tests on oxides, the gap in r²SCAN with a U missed measured ones by 0.5 eV on average, and was about as often too wide as too narrow.", "r²SCAN+U can choose the wrong magnetic order, or give one to a crystal that really has none."], "caution": "Some of these results are doubtful; see the notes after them.", "values": {"formation_energy_eV_per_atom": -1.938, "energy_above_hull_meV_per_atom": 193, "band_gap_eV": 1.36, "gap_is_direct": true, "least_direct_gap_eV": 1.36, "density_g_per_cm3": 3.96, "volume_Å3_per_atom": 16.97, "magnetic_order": "antiferromagnetic", "kind_of_order_is_decided_in_this_method": true, "net_moment_μB_per_formula_unit": 0.0, "dimensions_of_bonding": 3, "is_polar": false, "nearest_neighbours_Å": {"Mo–O": 1.72, "V–O": 1.99, "In–O": 2.92}, "neighbours": {"In": "12 O (6 at 2.92 and 6 at 3.30 Å)", "V": "6 O at 1.99 Å [VO₆ octahedron]", "Mo": "4 O (1 at 1.72 and 3 at 1.78 Å) [MoO₄ tetrahedron]", "O1": "1 Mo at 1.72 Å and 3 In at 3.30 Å", "O2": "1 Mo at 1.78 Å, 1 V at 1.99 Å (Mo–O–V 162°) and 1 In at 2.92 Å"}, "shortest_distances_of_other_pairs_Å": {"In–V": 3.62, "V–Mo": 3.72, "In–Mo": 3.79}, "lowest_mixture_of_other_formulas": [{"formula": "MoO2", "space_group": "P4_2/mnm", "share_of_atoms": 0.5, "formation_energy_eV_per_atom": -2.052, "structure_is_from": "the Materials Project"}, {"formula": "InVO4", "space_group": "Cmcm", "share_of_atoms": 0.5, "formation_energy_eV_per_atom": -2.21, "structure_is_from": "the Materials Project"}], "energy_above_that_mixture_meV_per_atom": 193}, "structure": {"cell": {"a": 5.702, "c": 7.234}, "sites": [["In", "1a", 0, 0, 0], ["V", "1b", 0, 0, 0.5], ["Mo", "2d", "1/3", "2/3", 0.2598], ["O", "2d", "1/3", "2/3", 0.0218], ["O", "6i", 0.162, 0.838, 0.3374]], "relaxed_in": "r²SCAN+U (U = 1 eV on V and 2.7 eV on Mo)", "before_relaxation": {"source": "a calculated one from the Open Quantum Materials Database", "space_group": "P-3m1", "cell": {"a": 5.713, "c": 7.048}, "sites": [["In", "1a", 0, 0, 0], ["V", "1b", 0, 0, 0.5], ["Mo", "2d", "1/3", "2/3", 0.2496], ["O", "2d", "1/3", "2/3", 0.0017], ["O", "6i", 0.1612, 0.8388, 0.3301]]}}, "notes_on_the_results": {"notes": ["DFT reaches this structure both by itself and after a learned potential has taken the relaxation's first steps. No distortion of lower symmetry was looked for, except any that an order of spins or orbitals brings, so the crystal may be unstable against one.", "Through its 12 O, In shares faces with 2 V, and edges with 6 In and 6 Mo. Through its 6 O, V shares faces with 2 In, and corners with 6 Mo. Through its 4 O, Mo shares edges with 3 In, and corners with 3 V.", "In its magnetic order, a distortion shifts atoms by up to 0.02 Å, which is averaged out in the structure that is given.", "Occupations of the d shells' natural orbitals, out of 1 for each spin, with U = 2.7 eV on Mo and 1 eV on V: V, majority 0.95 × 2, 0.23 × 2, 0.14 and minority 0.21, 0.20, 0.10, 0.08 × 2; Mo, majority 0.42, 0.41, 0.40, 0.39, 0.38 and minority 0.41, 0.40 × 2, 0.39, 0.37.", "The electrons with a U may settle in several states, and this is the lowest that a search found in this cell."]}, "run_times": {"relaxation_and_ground_state": ["The learned potential PET-OMat, first guess at the structure, which DFT may not use (12 atoms): 10 s on 4 vCPUs (Intel Xeon).", "r²SCAN+U single point, 2 runs (12 atoms, spin-polarised): 10 s (48 k-points) and 18 s (4×4×4 k-mesh) on 4 vCPUs (AMD EPYC).", "r²SCAN+U search for the lowest filling of the orbitals, 4 runs (spin-polarised, light settings): from 19 s (24 atoms, 9 k-points) to 6.2 min (12 atoms, 18 k-points) on 4 vCPUs (AMD EPYC), summing to 13 min.", "r²SCAN+U single point, 15 runs: from 9 s (12 atoms, 4×4×4 k-mesh, light settings) to 37 s (12 atoms, 48 k-points, spin-polarised) on 4 vCPUs (AMD EPYC), summing to 5.0 min.", "r²SCAN+U single point, 3 runs (spin-polarised): from 9 s (24 atoms, 32 k-points, light settings) to 21 s (12 atoms, 256 k-points) on 16 vCPUs (AMD EPYC), summing to 44 s.", "r²SCAN+U relaxation (12 atoms, 48 k-points, spin-polarised, 7 steps): 22 s on 4 vCPUs (AMD EPYC).", "r²SCAN+U relaxation, 5 runs (spin-polarised): from 10 s (12 atoms, 36 k-points, 4 steps) to 58 s (24 atoms, 144 k-points, 6 steps) on 16 vCPUs (AMD EPYC), summing to 1.9 min.", "r²SCAN+U single point with band energies, 3 runs (24 atoms, 144 k-points, spin-polarised): from 22 s (bands at 15 k-points) to 33 s (bands at 75 k-points) on 16 vCPUs (AMD EPYC), summing to 81 s.", "Together these used 2.3 vCPU-hours."]}}